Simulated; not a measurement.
{"formula": "Ba2MgAgZn2", "space_group": "Ibam", "property": "Bader charges", "method": {"name": "r²SCAN, with Bader's analysis of the density", "program": "our DFT code", "known_error": "In our tests on over 100 crystals, our DFT code's and VASP's mean charges of an element differed by 0.01 e in the median, and by about 0.3 e at most, in perchlorates, where our DFT code's match a calculation with all the electrons."}, "notes": ["A Bader charge is not an oxidation state: in a salt it's usually smaller, and in an alloy it also counts how the atoms share the space.", "Our own script averages the atoms' charges, and gives any maximum of the density on a bond between two like atoms of a non-metal or metalloid to those atoms.", "Electrons between the atoms, as in an electride, count as an atom's unless the density has a maximum there."], "caution": "The crystal's structure or ground state is in some doubt; see the notes after the results.", "structure": {"cell": {"a": 6.652, "b": 15.175, "c": 7.13}, "sites": [["Ba", "8j", 0.2353, 0.3363, 0], ["Mg", "4a", 0, 0, 0.25], ["Ag", "4b", 0.5, 0, 0.25], ["Zn", "8j", 0.2489, 0.5872, 0]], "relaxed_in": "r²SCAN", "starting_structure": "a calculated one from the Alexandria database"}, "values": {"mean_charges_e": {"Ba": 1.05, "Mg": 1.19, "Ag": -0.73, "Zn": -1.28}, "mean_basin_volumes_Å3": {"Ba": 34.6, "Mg": 10.6, "Ag": 26.6, "Zn": 36.8}}, "ground_state": {"method": "r²SCAN", "program": "our DFT code", "energy_above_hull_meV_per_atom": 68, "magnetic_order": "ferromagnetic", "kind_of_order_is_decided_in_this_method": false}, "notes_on_the_results": {"notes": ["The remaining notes are on the crystal's structure and ground state.", "The magnetic order is undecided, since a rougher run with opposed spins, which are slight within the atomic spheres, ended near or below parallel spins and wasn't followed up. DFT often gives a metal weak moments that the real one lacks, so this one's may not be real."]}, "run_times": {"this_property": ["Our DFT code, r²SCAN single point with Bader charges (12 atoms, 256 k-points, spin-polarised): 1.9 min on 16 vCPUs (Intel Xeon)."]}}